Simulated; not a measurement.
{"property": "hyperfine couplings of a paramagnetic defect, as ESR and ENDOR would see them", "host": "diamond", "formula": "C", "defect": "Al on a site of C next to Mg on a site of C", "symbol": "Al_C–Mg_C", "charge": 1, "spin_S": "1", "method": "Every coupling is calculated by DFT, and not measured, in the plane-wave PAW program VASP 6.6.1 (a patched build), with the tensors as in Szász, Hornos, Marsman and Gali (Phys. Rev. B 88, 075202). Each is under its method's name: the screened hybrid HSE06; DD-PBE0, an unscreened hybrid with a share of 1/ε∞ = 0.173 of exact exchange (with ε∞ from r²SCAN in our DFT code); the meta-GGA r²SCAN; or the GGA PBEsol. With less exact exchange a trapped carrier tends to spread further. The cell has 216 sites, on r²SCAN's lattice from our DFT code, with the Γ point alone, a cutoff of 405 eV and the PAW files Al_GW, C and Mg_pv. The starting structure and the spin came from an earlier search over sites, shapes and spins, in r²SCAN and HSE06 in our DFT code. HSE06 relaxed it at that spin, aiming at forces under 0.05 eV/Å. Each method was then made self-consistent at that one structure and spin, from HSE06's orbitals. The contact term includes VASP's perturbative term for the core's polarisation at C, which VASP finds with a GGA's potential in every method. It leaves out the frozen core's polarisation at Al and Mg. The calculation is scalar-relativistic, with no spin–orbit coupling, and so has no g shift and no orbital term. It has no vibrations either. Nuclear spins, moments and abundances are from EasySpin's table, after Stone (IAEA INDC(NDS)-0658 and 0650).", "lab_check": "For nuclei other than transition-metal guests' own, the method passed its check against 73 measured couplings of 45 centres: HSE06's median error in a coupling's size was 7%, with 65 within 30%. DD-PBE0's was 7%, r²SCAN's 10% and PBEsol's 19%. HSE06's median error in 16 measured quadrupole couplings' sizes was 8%, and 58 of 71 centres had the point group of their source's model. Signs weren't checked, and many of the measured values were read from abstracts or from others' tables. Another 8 measured centres have no finished calculation.", "known_error": "In tests in HSE06 on a few centres, the largest coupling of the atom with the most spin changed by up to 7% in a cell twice as large (5 centres, in SiC, AlN, Si₃N₄ and HfO₂), by up to 3% with a higher cutoff and finer grids (9 centres), and by under 1% when relaxed further (10). In the first two of those tests, weaker couplings changed by up to 11% and 6%. All of those were at the Γ point. For five more centres in smaller cells of InGaZnO₄, In₂O₃ and ZnO, three of them at a mean-value point, the higher cutoff and finer grids changed none by over 4%. In narrower gaps the spin reaches further, and the errors are larger: for Se⁺ in Si, in PBEsol, 512 sites on a mesh changed the nearest Si's coupling by about 20%, and a weaker one by over a factor of two. Each PAW file was tested on a few small radicals or free ions, against all-electron X2C in PySCF in the same functional, with the coupling's operator by our own code. Each isotope below has VASP's error in a for the worst test with s-like spin, and for the worst with pure p or d spin, whose a comes from polarisation alone, where there was such a test. Those errors are percentages of the all-electron HSE06 value, and a positive one lies on the side away from zero. With p or d spin, much of r²SCAN's and PBEsol's difference from HSE06 in a is this error in the core's treatment, so b and the atoms' spins compare the functionals more fairly. The field gradients weren't tested in that way. Quadrupole couplings of B, Zn, Ga, Ge and In may be somewhat off. Searching 61 defects again, with three times the random moves, found a lower state at 7 of their 183 stable charges (4%).", "definitions": "Couplings are for H = S·A·I, with the state's whole spin S, and include the sign of the isotope's magnetic moment. The isotropic part a is the contact term. The axial part b is half of the dipolar principal value of largest size, so an axial tensor has a + 2b along its axis and a − b across it. At g = 2, 28.0 MHz splits a line by 1 mT. Vzz is the electric field gradient's principal value of largest size, and η is |Vxx − Vyy|/|Vzz|. In the methods other than HSE06, b and Vzz are from the principal values whose axes lie nearest to HSE06's. An atom's spin is the net spin, in electrons, of all the space that is nearer to it than to any other atom, so a vacancy's is shared among its neighbours. The parts by angular momentum are those within its PAW sphere, which misses much of a diffuse orbital and can take in some of a neighbour's. Places are in Å from the defect's middle. They and the axes are in the Cartesian frame of the primitive cell below. A small v is a vacancy.", "notes": ["The quadrupole coupling of Al may be somewhat too small, through its PAW file."], "structure_in_HSE06": {"in_words": "One Al lies between the sites, with 9 C at 1.78 to 2.11 Å and 1 Mg at 2.12 Å. One Mg lies 0.53 Å from a 4-fold site of C, with 6 C at 1.99 to 2.25 Å and 1 Al at 2.12 Å. A 4-fold site of C is empty, 1.11 Å from the Al and 1.01 Å from the Mg. Those two atoms are 2.12 Å apart.", "atoms_as_element_x_y_z_spin": ["Al 0.62 -0.62 0.62 0.00", "Mg -0.60 0.60 -0.60 0.10", "C -1.10 -0.95 0.95 0.01", "C 0.95 1.10 0.95 0.01", "C 0.95 -0.95 -1.10 0.01", "C 1.84 0.10 1.84 0.00", "C -0.10 -1.84 1.84 0.00", "C 1.84 -1.84 -0.10 0.00", "C -1.92 -0.10 -1.92 0.43", "C 0.10 1.92 -1.92 0.43", "C -1.92 1.92 0.10 0.43", "C 2.71 -0.87 0.86 0.00", "C 0.86 -0.87 2.71 0.00", "C 0.87 -2.71 0.87 0.00"]}, "spin_on_all_atoms_by_element": {"HSE06": {"Al": 0.0, "C": 1.9, "Mg": 0.1}, "DD-PBE0": {"Al": 0.0, "C": 1.9, "Mg": 0.1}, "r²SCAN": {"Al": 0.0, "C": 1.91, "Mg": 0.09}, "PBEsol": {"Al": 0.0, "C": 1.9, "Mg": 0.1}}, "isotopes": {"²⁵Mg": {"I": "5/2", "γ/2π_MHz/T": -2.608, "Q_barn": 0.199, "natural_abundance_percent": 10.0, "tests_on_radicals": {"with s-like spin": {"all_electron_a_in_HSE06_MHz": -177, "VASP's_error_percent": {"HSE06": 0, "r²SCAN": -6, "PBEsol": 0}}, "VASP's_error_in_b_in_HSE06_percent": 1}}, "²⁷Al": {"I": "5/2", "γ/2π_MHz/T": 11.103, "Q_barn": 0.1466, "natural_abundance_percent": 100.0, "tests_on_radicals": {"with s-like spin": {"all_electron_a_in_HSE06_MHz": 640, "VASP's_error_percent": {"HSE06": -1, "r²SCAN": -5, "PBEsol": 0}}, "with pure p spin": {"all_electron_a_in_HSE06_MHz": -118, "VASP's_error_percent": {"HSE06": 4, "r²SCAN": 11, "PBEsol": -4}}, "VASP's_error_in_b_in_HSE06_percent": 0}}, "¹³C": {"I": "1/2", "γ/2π_MHz/T": 10.708, "natural_abundance_percent": 1.07, "tests_on_radicals": {"with s-like spin": {"all_electron_a_in_HSE06_MHz": 288, "VASP's_error_percent": {"HSE06": 1, "r²SCAN": 9, "PBEsol": 5}}, "with pure p spin": {"all_electron_a_in_HSE06_MHz": 83.2, "VASP's_error_percent": {"HSE06": 5, "r²SCAN": 40, "PBEsol": 19}}, "VASP's_error_in_b_in_HSE06_percent": 3}}}, "about_the_shells": "No symmetry was imposed on the runs. The approximate point group has those of the crystal's operations that keep the nearby atoms within 0.07 Å (0.2 Å in a flexible network, if its bonds match), and the main spins and their couplings within 15%, in HSE06 or on a mesh if one was run. Spins and tensors are averaged over it, since the supercell and its k-point often have less symmetry than the defect. Where they split like nuclei by more than that, the group found is too low. A shell is the nuclei of one element that lie about as far from the defect's middle and whose principal values match within about 5% of the largest, by symmetry or by chance. Its values are their mean, and its place, neighbours and axis are those of one of them. Only the defect's own atoms, those with the most spin and the most strongly coupled are given, and none that lies nearly as close to the defect's image in the next cell. The values are for one frozen structure, whose spin can be gathered on fewer atoms than ESR finds. A real centre that hops or tunnels between like distortions shows their average, and one on another of the host's sites may differ.", "approximate_point_group": "C3v", "shells": [{"nucleus": "²⁵Mg", "count": 1, "role": "the defect's own", "place_Å": "-0.60 0.60 -0.60", "from_the_nearest_atom_with_the_most_spin_Å": 1.99, "neighbours": "6 C at 1.99 to 2.25 Å and 1 Al at 2.12 Å", "spin_on_each_atom": {"HSE06": 0.1, "DD-PBE0": 0.1, "r²SCAN": 0.093, "PBEsol": 0.1}, "spin_in_its_sphere_in_HSE06": {"s": -0.011, "p": 0.04, "d": 0.037}, "isotropic_a_MHz": {"HSE06": 14.5, "DD-PBE0": 12.4, "r²SCAN": 10.3, "PBEsol": 6.05}, "axial_b_MHz": {"HSE06": 1.77, "DD-PBE0": 1.69, "r²SCAN": 1.57, "PBEsol": 1.45}, "principal_values_in_HSE06_MHz": [18.0, 12.7, 12.7], "axis_of_b_in_HSE06": "-0.58 0.58 -0.58", "quadrupole_coupling_eQVzz/h_MHz": {"HSE06": -11.1, "DD-PBE0": -10.5, "r²SCAN": -10.8, "PBEsol": -8.06}, "η_in_HSE06": 0.0}, {"nucleus": "²⁷Al", "count": 1, "role": "the defect's own", "place_Å": "0.62 -0.62 0.62", "from_the_nearest_atom_with_the_most_spin_Å": 3.63, "neighbours": "9 C at 1.78 to 2.11 Å and 1 Mg at 2.12 Å", "spin_on_each_atom": {"HSE06": 0.002, "DD-PBE0": 0.002, "r²SCAN": 0.002, "PBEsol": 0.004}, "spin_in_its_sphere_in_HSE06": {"s": -0.001, "p": 0.002, "d": 0.002}, "isotropic_a_MHz": {"HSE06": -4.94, "DD-PBE0": -4.61, "r²SCAN": -3.9, "PBEsol": -3.49}, "axial_b_MHz": {"HSE06": 0.03, "DD-PBE0": -0.01, "r²SCAN": -0.05, "PBEsol": -0.17}, "principal_values_in_HSE06_MHz": [-4.96, -4.96, -4.88], "quadrupole_coupling_eQVzz/h_MHz": {"HSE06": 11.1, "DD-PBE0": 11.0, "r²SCAN": 10.4, "PBEsol": 10.8}, "η_in_HSE06": 0.0}, {"nucleus": "¹³C", "count": 3, "role": "the one with the most spin in HSE06", "place_Å": "-1.92 -0.10 -1.92", "neighbours": "3 C at 1.49 to 1.51 Å and 1 Mg at 1.99 Å", "spin_on_each_atom": {"HSE06": 0.435, "DD-PBE0": 0.422, "r²SCAN": 0.414, "PBEsol": 0.376}, "spin_in_its_sphere_in_HSE06": {"s": 0.024, "p": 0.276}, "isotropic_a_MHz": {"HSE06": 53.6, "DD-PBE0": 48.8, "r²SCAN": 58.5, "PBEsol": 36.9}, "core's_part_of_a_in_HSE06_MHz": -29.5, "axial_b_MHz": {"HSE06": 25.5, "DD-PBE0": 24.8, "r²SCAN": 25.0, "PBEsol": 21.8}, "principal_values_in_HSE06_MHz": [105, 28.3, 27.9], "axis_of_b_in_HSE06": "0.57 0.60 0.57"}, {"nucleus": "¹³C", "count": 6, "place_Å": "-3.61 -1.79 -1.81", "from_the_nearest_atom_with_the_most_spin_Å": 2.39, "neighbours": "4 C at 1.53 to 1.54 Å", "spin_on_each_atom": {"HSE06": 0.033, "DD-PBE0": 0.033, "r²SCAN": 0.034, "PBEsol": 0.033}, "spin_in_its_sphere_in_HSE06": {"s": 0.004, "p": 0.022}, "isotropic_a_MHz": {"HSE06": 11.2, "DD-PBE0": 10.8, "r²SCAN": 12.2, "PBEsol": 9.5}, "core's_part_of_a_in_HSE06_MHz": -2.23, "axial_b_MHz": {"HSE06": 2.35, "DD-PBE0": 2.34, "r²SCAN": 2.46, "PBEsol": 2.25}, "principal_values_in_HSE06_MHz": [15.9, 8.92, 8.8], "axis_of_b_in_HSE06": "0.62 0.63 0.47"}, {"nucleus": "¹³C", "count": 3, "place_Å": "-0.02 3.60 -3.60", "from_the_nearest_atom_with_the_most_spin_Å": 2.38, "neighbours": "4 C at 1.53 to 1.55 Å", "spin_on_each_atom": {"HSE06": 0.031, "DD-PBE0": 0.031, "r²SCAN": 0.033, "PBEsol": 0.031}, "spin_in_its_sphere_in_HSE06": {"s": 0.004, "p": 0.021}, "isotropic_a_MHz": {"HSE06": 11.2, "DD-PBE0": 10.9, "r²SCAN": 12.4, "PBEsol": 9.84}, "core's_part_of_a_in_HSE06_MHz": -2.11, "axial_b_MHz": {"HSE06": 2.2, "DD-PBE0": 2.21, "r²SCAN": 2.32, "PBEsol": 2.14}, "principal_values_in_HSE06_MHz": [15.6, 9.11, 8.97], "axis_of_b_in_HSE06": "-0.51 -0.61 0.61"}, {"nucleus": "¹³C", "count": 3, "place_Å": "-2.70 0.90 -2.70", "from_the_nearest_atom_with_the_most_spin_Å": 1.49, "neighbours": "4 C at 1.49 to 1.55 Å", "spin_on_each_atom": {"HSE06": -0.003, "DD-PBE0": -0.001, "r²SCAN": -0.003, "PBEsol": 0.005}, "spin_in_its_sphere_in_HSE06": {"s": -0.002, "p": -0.007}, "isotropic_a_MHz": {"HSE06": -8.16, "DD-PBE0": -7.42, "r²SCAN": -7.82, "PBEsol": -5.65}, "core's_part_of_a_in_HSE06_MHz": 0.57, "axial_b_MHz": {"HSE06": 0.77, "DD-PBE0": 0.8, "r²SCAN": 0.81, "PBEsol": 0.85}, "principal_values_in_HSE06_MHz": [-9.19, -8.68, -6.62], "axis_of_b_in_HSE06": "0.68 0.26 0.68"}, {"nucleus": "¹³C", "count": 6, "place_Å": "-2.72 0.92 0.90", "from_the_nearest_atom_with_the_most_spin_Å": 1.51, "neighbours": "4 C at 1.51 to 1.55 Å", "spin_on_each_atom": {"HSE06": 0.011, "DD-PBE0": 0.013, "r²SCAN": 0.011, "PBEsol": 0.017}, "spin_in_its_sphere_in_HSE06": {"s": -0.001, "p": 0.002}, "isotropic_a_MHz": {"HSE06": -5.2, "DD-PBE0": -4.72, "r²SCAN": -4.66, "PBEsol": -3.67}, "core's_part_of_a_in_HSE06_MHz": -0.42, "axial_b_MHz": {"HSE06": 1.48, "DD-PBE0": 1.5, "r²SCAN": 1.58, "PBEsol": 1.48}, "principal_values_in_HSE06_MHz": [-7.08, -6.28, -2.24], "axis_of_b_in_HSE06": "-0.66 -0.18 0.73"}, {"nucleus": "¹³C", "count": 3, "place_Å": "-3.58 1.79 -1.79", "from_the_nearest_atom_with_the_most_spin_Å": 2.52, "neighbours": "4 C at 1.54 to 1.55 Å", "spin_on_each_atom": {"HSE06": 0.01, "DD-PBE0": 0.01, "r²SCAN": 0.011, "PBEsol": 0.01}, "spin_in_its_sphere_in_HSE06": {"s": 0.001, "p": 0.008}, "isotropic_a_MHz": {"HSE06": 2.85, "DD-PBE0": 2.71, "r²SCAN": 3.25, "PBEsol": 2.29}, "core's_part_of_a_in_HSE06_MHz": -0.83, "axial_b_MHz": {"HSE06": -0.61, "DD-PBE0": -0.61, "r²SCAN": -0.62, "PBEsol": -0.58}, "principal_values_in_HSE06_MHz": [3.64, 3.28, 1.63], "axis_of_b_in_HSE06": "-0.38 -0.65 0.65"}], "zero_field_splitting": {"about": "It's for H = D(Sz² − S(S+1)/3) + E(Sx² − Sy²), and has only the electrons' magnetic dipole interaction, in one spin-polarised determinant. That leaves out spin–orbit coupling, which matters beside heavier atoms, or where two spins share one atom or a diatomic. It isn't corrected for spin contamination, which can change it by tens of per cent. A D or an E under about 150 MHz can be wholly the supercell's, and where E is near D/3, D's sign means little. Unless symmetry makes it zero, a small E beside a large D is rough, and is given only as a bound. It missed its check against 8 measured centres in diamond, SiC and h-BN: HSE06's median error in D's size was 42%, with 6 too large, and PBEsol's was 23%.", "D_MHz": {"HSE06": 2424, "DD-PBE0": 2321, "r²SCAN": 2255, "PBEsol": 2022}, "size_of_E_MHz": {"HSE06": 0, "DD-PBE0": 0, "r²SCAN": 0, "PBEsol": 0}, "axis_in_HSE06": "0.58 -0.58 0.58"}, "agreement_between_methods": {"about": "Each is against HSE06. The overlap is 1 − Σ|s − s′|/Σ(|s| + |s′|) over all atoms, and is 1 where their spins are the same. The counts and the mean are over the shells above that have a principal value of 5 MHz or more in HSE06, and the mean is of the changes' sizes, in the principal value whose axis lies nearest to that of HSE06's largest.", "DD-PBE0": {"overlap_of_the_atoms'_spins": 0.98, "shells_with_the_same_sign_of_a": "6 of 6", "same_strongest_shell": true, "mean_change_in_the_largest_principal_value_percent": 6}, "r²SCAN": {"overlap_of_the_atoms'_spins": 0.96, "shells_with_the_same_sign_of_a": "6 of 6", "same_strongest_shell": true, "mean_change_in_the_largest_principal_value_percent": 9}, "PBEsol": {"overlap_of_the_atoms'_spins": 0.91, "shells_with_the_same_sign_of_a": "6 of 6", "same_strongest_shell": true, "mean_change_in_the_largest_principal_value_percent": 23}}, "host_crystal": {"space_group": "Fd-3m", "primitive_cell_Å": ["0.0000 1.7799 -1.7799", "-1.7799 -1.7799 0.0000", "0.0000 1.7799 1.7799"], "supercell_matrix": [[-3, 0, 3], [-3, 0, -3], [-3, -6, -3]], "nearest_image_Å": 10.7}, "run_times": ["a rough start in PBEsol or PBEsol+U, an HSE06 relaxation, and the couplings in HSE06 and then in the three other methods, in VASP (216 atoms): 2,179 s on 16 vCPUs (AMD EPYC)."]}